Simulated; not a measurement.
{"formula": "Sr2PaS4", "space_group": "Pbam", "property": "relaxed structure and formation energy", "method": {"name": "r²SCAN+rVV10", "program": "dft", "known_error": "On compounds of Pa to Cm in our tests, with or without rVV10, it missed over 50 measured formation enthalpies by 0.07 to 0.08 eV per atom and 147 volumes by 2.2% on average. Its competing phases and elements may have used any of our builds. Put on one zero, their energies agreed within 0.13 meV per atom in nine of ten, but about one magnetic run in fifty ended in another state."}, "notes": ["A learned potential took the relaxation's first steps, and DFT finished it. No distortion of lower symmetry was looked for, except any that an order of spins or orbitals brings, so the crystal may be unstable against one.", "The values with spin–orbit coupling rest on a further run, with no atom moved and the spins started along c. All the others leave it out. With Pa to Cm we haven't tested the coupling's effect on the formation energy against measurement, and it can differ much between functionals and between programs.", "The hull is built from a list of measured and predicted phases of these elements, in the same method. Most of those were relaxed by a learned potential and then loosely by DFT, which in a few left the potential's cell as it was.", "In our tests the cohesive energies of Th to Cm missed by up to 1 eV per atom.", "A label such as S1 counts that element's sites, in the structure's order.", "Our list of phases has no other structure of this formula, so none was compared.", "Few compounds of Pa have been made, so a missing competing phase is likelier than usual.", "A partly filled 5f shell has several states in r²SCAN, and a calculation can end in one that is up to 0.1 eV per atom above the lowest, with another gap and another ranking of the magnetic orders.", "The moments on protactinium are the spins alone, without the orbital moment, which opposes the spin and is usually as large or larger. The real moments on protactinium, and their order, may be quite different, or they may vanish.", "Protactinium has no stable isotope, so this crystal is radioactive.", "Its gap is called direct or indirect in the zone of the magnetic cell, which is twice as large as the crystal's primitive cell and folds its bands. r²SCAN puts the filled 5f levels of protactinium too high and the empty ones too low, so the real gap may be much wider than r²SCAN's.", "With spin–orbit coupling a gap in r²SCAN+rVV10 is usually too narrow, so it needn't be nearer the real one than the gap without.", "r²SCAN+rVV10 can choose the wrong magnetic order, or give one to a crystal that really has none."], "caution": "Some of these results are doubtful; see the notes after them.", "structure": {"cell": {"a": 7.357, "b": 12.117, "c": 4.23}, "sites": [["Sr", "4g", 0.0842, 0.3165, 0], ["Pa", "2b", 0, 0, 0.5], ["S", "4g", 0.2339, 0.0476, 0], ["S", "4h", 0.1347, 0.7938, 0.5]], "relaxed_in": "r²SCAN+rVV10", "before_relaxation": {"source": "a calculated one from the Alexandria database", "space_group": "Pbam", "cell": {"a": 7.401, "b": 12.276, "c": 4.219}, "sites": [["Sr", "4g", 0.0837, 0.3175, 0], ["Pa", "2b", 0, 0, 0.5], ["S", "4g", 0.2324, 0.0466, 0], ["S", "4h", 0.1331, 0.7958, 0.5]]}}, "values": {"formation_energy_eV_per_atom": -2.247, "energy_above_hull_meV_per_atom": 19, "cohesive_energy_eV_per_atom": 5.54, "band_gap_eV": 0.79, "gap_is_direct": true, "least_direct_gap_eV": 0.79, "density_g_per_cm3": 4.71, "volume_Å3_per_atom": 26.94, "magnetic_order": "antiferromagnetic", "kind_of_order_is_decided_in_this_method": false, "net_moment_μB_per_formula_unit": 0.0, "formation_energy_with_spin_orbit_eV_per_atom": -2.245, "band_gap_with_spin_orbit_eV": 0.64, "dimensions_of_bonding": 3, "is_polar": false, "nearest_neighbours_Å": {"Pa–S": 2.69, "Sr–S": 2.97}, "neighbours": {"Sr": "7 S at 2.97 to 3.44 Å", "Pa": "6 S (2 at 2.69 and 4 at 2.79 Å) [PaS₆ octahedron, angles 81 to 99°]", "S1": "2 Pa at 2.79 Å and 3 Sr (1 at 3.06, 1 at 3.10 and 1 at 3.44 Å)", "S2": "1 Pa at 2.69 Å and 4 Sr (2 at 2.97 and 2 at 2.98 Å)"}, "lowest_mixture_of_other_formulas": [{"formula": "SrPa2S5", "space_group": "P2_1/c", "share_of_atoms": 0.571, "formation_energy_eV_per_atom": -2.098, "structure_is_by_analogy": true}, {"formula": "SrS", "space_group": "Fm-3m", "share_of_atoms": 0.429, "formation_energy_eV_per_atom": -2.489, "structure_is_from": "the Materials Project"}], "energy_above_that_mixture_meV_per_atom": 19}, "notes_on_the_results": {"notes": ["Through its 7 S, Sr shares faces with 2 Sr, edges with 3 Sr and 4 Pa, and corners with 6 Sr and 2 Pa. Through its 6 S, Pa shares edges with 8 Sr and 2 Pa, and corners with 4 Sr.", "The formation energy is relative to fcc Sr (ferromagnetic in r²SCAN+rVV10, unlike the real metal; the moments lower that metal by about 8 meV per Sr atom), tetragonal Pa and orthorhombic S₈.", "The magnetic order is undecided, since the lowest states are too close to rank with confidence.", "The gap depends on the order: in r²SCAN+rVV10 and on the same k-points, another state, with a net moment of 1.0 μB per formula unit, has a gap that is 0.18 eV narrower."]}, "run_times": {"relaxation_and_ground_state": ["The learned potential PET-MAD, first guess at the structure, which DFT may not use (14 atoms): 11 s on 4 vCPUs (AMD EPYC).", "r²SCAN+rVV10 single point (14 atoms, 30 k-points, spin-polarised): 40 s on 4 vCPUs (AMD EPYC).", "r²SCAN+rVV10 single point, 15 runs (spin-polarised): from 31 s (14 atoms, 112 k-points, light settings) to 5.1 min (56 atoms, 48 k-points, light settings) on 16 vCPUs, summing to 19 min.", "r²SCAN+rVV10 relaxation, 3 runs (spin-polarised, 6 steps): from 2.3 min (14 atoms, 240 k-points) to 3.0 min (28 atoms, 120 k-points) on 16 vCPUs, summing to 7.9 min.", "r²SCAN+rVV10 single point (14 atoms, 112 k-points, light settings): 14 s on 4 vCPUs (Intel Xeon).", "r²SCAN+rVV10 single point with band energies, 4 runs (28 atoms, spin-polarised): from 67 s (18 k-points, bands at 12 k-points) to 4.4 min (120 k-points, bands at 72 k-points) on 16 vCPUs (Intel Xeon), summing to 9.2 min.", "r²SCAN+rVV10+SOC single point with band energies, 2 runs (28 atoms, 18 k-points): 39 s (bands at 12 k-points) and 97 s (with a search for the band edges over many further k-points) on 16 vCPUs.", "Together these used 10 vCPU-hours."]}}